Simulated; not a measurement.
{"formula": "Cs2CuCl4", "space_group": "Pnma", "property": "sound speeds, the Debye temperature, and rough estimates of the thermal conductivity", "method": {"name": "Christoffel's equation for sound, starting from the crystal as relaxed in RPBE", "program": "dft", "in_general": "The elastic constants, from strained cells in the ground state's own method, give the speeds and the Debye temperature. Cahill's model gives the conductivity of a glass, and Slack's formula a rough one for the crystal, with no scattering calculated and the anharmonicity guessed from Poisson's ratio. In our test on 51 measured crystals, with r²SCAN's elastic constants, Slack's was typically off by a factor of 2.6, either way. The ground state's own program gives the stresses. Our own scripts fit the elastic constants to them, and apply the published formulas."}, "caution": "Some of these results are doubtful; see the notes after them.", "structure": {"cell": {"a": 10.486, "b": 8.149, "c": 13.098}, "sites": [["Cs", "4c", 0.0097, 0.25, 0.1758], ["Cs", "4c", 0.1339, 0.25, 0.5951], ["Cu", "4c", 0.2285, 0.25, 0.9162], ["Cl", "4c", 0.0154, 0.25, 0.8756], ["Cl", "4c", 0.3396, 0.25, 0.0686], ["Cl", "8d", 0.2191, 0.0078, 0.3622]], "relaxed_in": "RPBE", "starting_structure": "a measured one from the Crystallography Open Database"}, "values": {"longitudinal_sound_speed_of_a_polycrystal_in_km/s": null, "shear_sound_speed_of_a_polycrystal_in_km/s": null, "Debye_mean_of_the_sound_speeds_in_km/s": null, "highest_sound_speed_in_any_direction_in_km/s": null, "lowest_sound_speed_in_any_direction_in_km/s": null, "acoustic_impedance_of_a_polycrystal_in_MRayl": null, "Debye_temperature_from_the_elastic_constants_in_K": null, "least_lattice_thermal_conductivity_at_300_K_by_Cahill's_model_in_W/(m_K)": null, "lattice_thermal_conductivity_at_300_K_by_Slack's_formula_in_W/(m_K)": null}, "notes_on_the_results": {"notes": ["Sound, from the elastic constants by the DFT code's RPBE: there are no speeds to give.", "Stiffness: a strain of about 1% moves atoms by up to 0.34 Å, too far for the stresses to be taken as linear in it, so there are no reliable elastic constants. The crystal is very soft along that motion, or unstable. Atoms of the site Cl2 move furthest, one of them roughly along b, under the strain ε₁ = +1%, ε₄ = +1.5% (x along a and y in the plane of a and b).", "A linear fit to the stresses all the same gives, in GPa, C₁₁ = 10.5, C₁₂ = 4.9, C₁₃ = 6.2, C₂₂ = 13.1, C₂₃ = 4.8, C₃₃ = 10.3, C₄₄ = −7.8, C₅₅ = 2.7, C₆₆ = −0.1 (atoms relaxed under strains of about 1%, x along a and y in the plane of a and b). By those the crystal would be mechanically unstable. These numbers may be far off, and don't count as results."]}, "run_times": {"this_calculation": ["RPBE relaxation in a fixed cell for the elastic constants, 7 runs (28 atoms, 48 k-points, spin-polarised): from 31 s (1 step) to 4.8 min (7 steps) on 16 vCPUs, summing to 16 min."]}}